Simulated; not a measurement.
{"molecule": "Fe(allyl)", "what": "The cross section and rate for the ionisation of (allyl)iron by electrons, with its polarisability, in the gas", "formula": "C3H5Fe", "ligands": {"allyl": "allyl"}, "about": "Each species is calculated as one molecule in vacuum, in its lowest form found. Molecules are chosen to fill series, and some have never been made.", "series": ["The ions of M(allyl), in the gas", "The ions of FeX, in the gas"], "method": {"structure": "The lowest form found of the neutral, a sextet, from starts that the learned potential OrbMol-v2 proposed. It was relaxed in ωB97X-D3(BJ), in PySCF.", "cross_section": "The binary-encounter-Bethe (BEB) model of Kim and Rudd (Phys. Rev. A 50, 3954), a formula with no fitted constant, on the binding and kinetic energies of Hartree–Fock orbitals from PySCF 2.15.1. Those are in def2-TZVP. The level with the largest share (98%) of the orbital that ωB97X-D3(BJ)'s ion lacks is moved to ωB97M-V's vertical ionisation energy, as is any that lies above that, and the others keep Hartree–Fock's energies, which are often too deep. The rates depend strongly on those levels, so they're rougher than the peak. It's the total over all the ions that a collision gives, but leaves out excitation followed by autoionisation. Orbitals of like energies are listed together. Atoms beyond Ne have that basis uncontracted, and SBKJC core potentials, after Huo and Kim (Chem. Phys. Lett. 319, 576). Ionisation from those cores is left out.", "on_G₀W₀'s_levels": "The same sum, on ωB97X-D3(BJ)'s orbitals in that basis, with their binding energies from PySCF's G₀W₀ (density-fitted, by analytic continuation), and with no level moved. Each estimates a band of the photoelectron spectrum, without spin–orbit coupling, though beyond about 20 eV a real band often breaks up into satellites. Levels that DFT puts deeper than 40 eV only keep DFT's energies, and are marked so. A level's make-up is Löwdin's, in the free atoms' orbitals. Each spin has levels of its own, which only roughly stand for the ion's multiplets.", "dipole_and_polarisability": "ωB97M-V without its VV10 term, in PySCF, with all electrons in x2c-TZVPPall and diffuse functions. The polarisability is the electronic part alone, from the dipole in small static fields."}, "checks_against_measurements": ["On 1 measured peak cross section of a transition metal's compound, BEB on Hartree–Fock's levels is off by 0.30 Å² (2.0%), but that is too few to judge. BEB on G₀W₀'s levels is off by 9.7%.", "The rates, and the cross sections away from the peak, aren't checked.", "On 23 measured first photoelectron bands of transition metals' compounds (mostly closed shells), G₀W₀ is off by a mean of 0.25 eV (2.6%) and at most 0.7 eV, which passes the limit of 5% that was set beforehand. Their deeper levels aren't checked.", "On 16 measured polarisabilities (of hydrides, halides, three metallocenes and OsO4), ωB97M-V is off by a mean of 0.31 Å³ (3.6%), which passes the limit of 6% that was set beforehand, as do its trends. It had no case like this one, so this counts as unchecked."], "doubts": ["Some of these results are doubtful; see the notes after them."], "vertical_ionisation_energy_eV": {"ωB97M-V": 6.52, "PBE0-D3(BJ)": 6.71, "r²SCAN-D4": 6.83, "B2GP-PLYP-D3(BJ)": 6.68, "CCSD(T)": 6.86}, "Hartree–Fock_orbitals_[binding_eV,kinetic_eV,electrons]": [[7.0, 14.2, 1, "moved to the ionisation energy"], [7.6, 31.7, 1], [8.6, 32.7, 1], [12.2, 141.6, 1], [12.8, 63.8, 1], [13.1, 28.5, 1], [14.3, 28.8, 1], [14.3, 36.1, 2], [14.5, 32.0, 1], [16.0, 40.6, 1], [16.1, 31.5, 1], [16.5, 186.0, 1], [17.4, 80.7, 1], [17.9, 28.0, 1], [18.3, 186.9, 2], [18.9, 190.4, 1], [19.2, 152.4, 1], [20.8, 32.2, 1], [21.0, 36.1, 1], [25.0, 39.0, 2], [29.7, 39.4, 2], [68.1, 102.9, 2], [69.6, 102.7, 1], [80.7, 105.3, 2], [82.2, 105.8, 1], [110.1, 55.8, 1], [120.8, 56.9, 1], [305.6, 435.9, 6]], "BEB_cross_section_Å²": {"8 eV": 0.49, "10 eV": 1.43, "12 eV": 2.26, "15 eV": 3.42, "20 eV": 5.52, "30 eV": 8.48, "50 eV": 10.8, "70 eV": 11.1, "100 eV": 10.8, "200 eV": 8.63, "500 eV": 5.22, "1000 eV": 3.22}, "its_peak": {"eV": 69, "Å²": 11.1}, "BEB_rate_coefficient_for_Maxwellian_electrons_m³_per_s": {"kT = 2 eV": {"value": 1.5e-15, "with_the_methods'_highest_and_lowest_ionisation_energies": [1.3e-15, 1.5e-15]}, "kT = 3 eV": {"value": 6.5e-15, "with_the_methods'_highest_and_lowest_ionisation_energies": [5.9e-15, 6.5e-15]}, "kT = 5 eV": {"value": 2.6e-14, "with_the_methods'_highest_and_lowest_ionisation_energies": [2.4e-14, 2.6e-14]}, "kT = 10 eV": {"value": 9.8e-14, "with_the_methods'_highest_and_lowest_ionisation_energies": [9.4e-14, 9.8e-14]}}, "on_G₀W₀'s_levels": {"G₀W₀_levels_[binding_eV,kinetic_eV,electrons,make-up]": [[6.8, 16.5, 1, "79% Fe 4s"], [7.7, 45.6, 1, "88% C 2p"], [8.5, 57.7, 1, "72% C 2p, 25% Fe 3d"], [8.5, 174.9, 1, "96% Fe 3d"], [11.3, 177.5, 1, "91% Fe 3d"], [11.9, 30.1, 1, "79% C 2p"], [11.9, 126.3, 1, "56% Fe 3d, 36% C 2p"], [12.4, 188.7, 1, "94% Fe 3d"], [12.6, 49.2, 1, "55% C 2p, 29% H 1s"], [12.7, 108.4, 1, "44% Fe 3d, 39% C 2p"], [12.8, 190.4, 1, "94% Fe 3d"], [13.4, 29.6, 1, "63% C 2p, 31% H 1s"], [13.6, 33.6, 1, "66% C 2p, 31% H 1s"], [13.6, 107.7, 1, "49% Fe 3d, 35% C 2p"], [13.8, 86.6, 1, "44% C 2p, 38% Fe 3d"], [14.9, 31.7, 1, "70% C 2p, 25% H 1s"], [15.0, 37.3, 1, "67% C 2p, 24% H 1s"], [16.5, 28.5, 1, "63% C 2p, 28% H 1s"], [16.6, 35.6, 1, "60% C 2p, 26% H 1s"], [18.9, 33.0, 2, "38% C 2p, 32% H 1s"], [21.8, 39.3, 2, "48% C 2s, 24% C 2p"], [25.5, 40.1, 2, "67% C 2s"], [61.4, 102.8, 3, "100% Fe 3p", "DFT's"], [66.5, 104.5, 2, "100% Fe 3p", "DFT's"], [67.7, 104.8, 1, "100% Fe 3p", "DFT's"], [97.0, 55.7, 1, "99% Fe 3s", "DFT's"], [102.1, 56.4, 1, "99% Fe 3s", "DFT's"], [279.7, 435.5, 6, "99% C 1s", "DFT's"]], "BEB_cross_section_Å²": {"8 eV": 0.314, "10 eV": 1.12, "12 eV": 1.87, "15 eV": 3.25, "20 eV": 5.68, "30 eV": 9.06, "50 eV": 11.7, "70 eV": 12.3, "100 eV": 12.0, "200 eV": 9.79, "500 eV": 6.0, "1000 eV": 3.72}, "its_peak": {"eV": 74, "Å²": 12.3}, "BEB_rate_coefficient_for_Maxwellian_electrons_m³_per_s": {"kT = 2 eV": 1.2e-15, "kT = 3 eV": 5.7e-15, "kT = 5 eV": 2.5e-14, "kT = 10 eV": 1e-13}, "agreement": "Its first level, at 6.83 eV, is 5% above ωB97M-V's vertical ionisation energy. Its peak is 10% above that on Hartree–Fock's levels, and its rate at kT = 3 eV is 13% below theirs."}, "in_ωB97M-V": {"dipole_moment_D": 1.07, "mean_polarisability_Å³": 12.6}, "atoms_in_ωB97X-D3(BJ)_Å": "Fe 0.000 0.000 0.000; C 0.865 1.999 -0.369; C 0.821 1.313 -1.591; C -0.352 0.708 -2.062; H -0.025 2.534 -0.032; H 1.807 2.355 0.026; H 1.766 1.001 -2.031; H -0.330 0.087 -2.949; H -1.314 1.167 -1.826", "notes_on_the_results": {"doubts": ["The methods disagree on the spin of Fe(allyl): the quartet is lower in ωB97M-V, by up to 0.06 eV. The relaxed Fe(allyl) is taken as the sextet in every method."]}, "run_times": ["ωB97X-D3(BJ) relaxations of a neutral species, with its vibrations, and its single points in four functionals and with spin–orbit coupling, and its ions at that structure, its Hartree–Fock orbitals and its dipole in small fields, in PySCF (9 atoms): 1,462 s on 4 vCPUs (AMD EPYC).", "ωB97X-D3(BJ) single points of a neutral and its cation, with the neutral's Hartree–Fock orbitals and G0W0 levels, in PySCF (9 atoms): 85 s on 4 vCPUs (Intel Xeon)."]}